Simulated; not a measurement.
{"material": "Ca on InP(110)", "family": "semiconductors under one contact", "design": {"semiconductor": "InP", "face": "(110)", "contact": "Ca"}, "name": "Ca on InP(110)", "semiconductor": "InP", "semiconductor_face": "(110)", "contact": "Ca", "contact_structure": "fcc", "contact_space_group": "Fm-3m", "spin": "none, so any magnetic order is left out", "terminating_element": null, "segregated_element": null, "method": "Periodic cells of alternating semiconductor and contact, each with two interfaces and its own orientation of the contact, which takes the strain. The learned potential PET-MAD chose each cell's endings and arrangement. Our DFT code then relaxed all but the semiconductor's middle in r²SCAN (PAW, 480 eV). A barrier joins r²SCAN's Fermi level to the bulk's HSE06 band edges through the electrostatic potential in that middle, with spin–orbit coupling in the valence edge. It and the interface energy are means of the cell's two interfaces. The interface energy is against the bulk semiconductor and the strained contact, whose strain energy is the learned potential's, at the chemical potentials given, and against the pure element for any added atoms. A relaxation has settled once its forces are under 0.12 eV/Å and the next step promises under 0.03 eV, or once they are under 0.35 eV/Å and two steps have gained under 0.03 eV.", "check_against_measurements": {"summary": "The calculated electron barriers were compared with 84 published values, for cleanly laid metals and a few silicides on 16 semiconductors, and their difference between two semiconductors under one contact was 0.42 eV off (root mean square), or 0.38 eV without two partly finished cases. Diamond, SiC, GaN and ZnO were then set aside, as their barriers had been 0.6 to 1.2 eV off in separate checks of changing the contact, and on the other eleven it was 0.30 eV off, against 0.58 eV for predicting none, with barriers that were 0.16 eV too low on average, and nearly 0.4 eV on ZnS, ZnTe and CdTe. The difference between two contacts on one III–V crystal was worse than predicting none, and so was that between two nitrides or other such compounds on Si or Ge. On Ge, counting a later comparison, six of the seven contacts that were calculated under 0.35 eV measure 0.49 to 0.60. The ordered alloys, InAs, GaSb, AlSb, AlP, BP, BAs, BeTe, CdSe, the polar faces of CdS, compound contacts on any of these but Si and Ge, hole barriers, interface energies and the effect of changing the face are unchecked.", "properties": {"electron barrier": {"bar": "missed, with an error in a change of 0.42 eV, against a bar of 0.40 and 1.50 for predicting no change, once two partly finished cases are counted", "least_change_taken_as_resolved": "0.45 eV"}}, "failed": {"a barrier's change between two contacts on one III–V crystal": "an error in a change of 0.22 eV, against a bar of 0.40 and 0.17 for predicting no change", "a barrier's change between two nitrides or other such compounds on Si or Ge": "an error in a change of 0.36 eV, against a bar of 0.40 and 0.26 for predicting no change"}}, "notes": ["every interface is clean and at 0 K; the search lets the outer 3 to 4 Å of each crystal mix, which for a reactive metal can take up most or all of the contact, as that may be only 11 Å thick", "the search is short and can miss the lowest arrangement, and the barriers have no image lowering or band bending", "the k-mesh is shifted to leave out the zone's centre, so states at a band's very edge aren't sampled; a negative barrier means that the Fermi level lies in the band, and its size is rough", "VASP supplied the band edges' small steps from the k-mesh to the true extrema, and the spin–orbit shift"], "caution": "Some of these results are doubtful; see the notes after them.", "electron_barrier_eV": 0.27, "hole_barrier_eV": 1.07, "hse06_band_gap_eV": 1.34, "interface_energy_J_per_m2": -3.16, "values_are": "means over the cells", "cells_without_a_result": 0, "barrier_standard_error_eV": 0.27, "barrier_standard_error_is": "from the difference between a cell's two interfaces", "chemical_potentials_against_the_elements_eV": {"In": -0.38, "P": -0.38, "Ca": 0.0}, "cells": [{"contact_face": "(110)", "contact_strains_percent": [6.0, 6.0], "area_angstrom2": 49.3, "formula": "Ca15In21P27", "electron_barrier_eV": 0.18, "hole_barrier_eV": 1.15, "interface_energy_J_per_m2": -3.35, "rough_electron_barriers_at_the_semiconductors_upper_and_lower_faces_from_the_field_in_its_middle_eV": [-0.34, 0.7], "k_mesh": [4, 4, 1], "largest_force_eV_per_angstrom": 0.068, "relaxation_settled": true, "thickest_mixed_layer_angstrom": 5.1, "contact_atoms": 15, "contact_atoms_over_3.6_angstrom_from_the_semiconductors": 0, "structure_from_the_learned_potential": {"lattice_angstrom": [[4.174, 5.904, 0.0], [-4.174, 5.904, 0.0], [-0.051, -4.414, 34.747]], "species": ["P", "Ca", "Ca", "P", "P", "Ca", "Ca", "In", "Ca", "P", "P", "In", "In", "In", "In", "P", "P", "In", "In", "P", "P", "In", "In", "P", "P", "In", "In", "P", "P", "In", "In", "P", "P", "In", "In", "P", "P", "In", "In", "P", "P", "In", "In", "P", "P", "In", "In", "P", "P", "Ca", "Ca", "P", "P", "Ca", "Ca", "Ca", "Ca", "P", "P", "Ca", "Ca", "Ca", "Ca"], "cartesian_positions_angstrom": [[2.1, 6.101, -16.208], [0.117, 0.144, -14.344], [-0.082, 6.046, -14.341], [-2.068, 7.992, -13.757], [-2.07, 4.127, -13.467], [-0.132, 9.077, -12.01], [0.179, 3.192, -12.01], [2.13, 6.509, -11.581], [-2.084, 5.956, -11.088], [-0.02, 4.543, -9.525], [0.029, 10.444, -9.527], [-2.079, 8.792, -9.476], [2.103, 8.668, -9.467], [0.018, 11.788, -7.33], [-0.011, 5.884, -7.33], [-2.082, 7.397, -7.294], [2.092, 7.359, -7.281], [-2.087, 8.855, -5.218], [-2.087, 2.952, -5.218], [0.0, 10.331, -5.218], [0.0, 4.428, -5.218], [-4.174, 5.904, -3.131], [0.0, 5.904, -3.131], [-2.087, 7.38, -3.131], [2.087, 7.38, -3.131], [-2.087, 8.855, -1.044], [-2.087, 2.952, -1.044], [0.0, 10.331, -1.044], [0.0, 4.428, -1.044], [-4.174, 5.904, 1.044], [0.0, 5.904, 1.044], [-2.087, 7.38, 1.044], [2.087, 7.38, 1.044], [-2.087, 8.855, 3.131], [-2.087, 2.952, 3.131], [0.0, 10.331, 3.131], [0.0, 4.428, 3.131], [-4.174, 5.904, 5.218], [0.0, 5.904, 5.218], [-2.087, 7.38, 5.218], [2.087, 7.38, 5.218], [-2.064, 8.859, 7.313], [-2.062, 2.948, 7.316], [0.016, 4.566, 7.482], [0.02, 10.468, 7.482], [-0.03, 1.033, 8.556], [-0.011, 6.938, 8.557], [2.058, 7.63, 9.924], [-2.116, 7.636, 9.889], [-2.119, 4.642, 10.292], [2.056, 4.64, 10.293], [-0.029, 4.704, 12.106], [-0.034, 10.607, 12.107], [-0.041, 1.745, 12.402], [-0.022, 7.649, 12.403], [-2.12, 4.688, 13.978], [2.055, 4.715, 13.992], [-2.119, 7.646, 14.397], [2.055, 7.672, 14.507], [-0.136, 7.631, 16.276], [0.069, 1.717, 16.272], [-2.122, 4.811, 18.514], [2.057, 4.442, 18.758]]}, "structure_relaxed_in_r2scan": {"lattice_angstrom": [[4.174, 5.904, 0.0], [-4.174, 5.904, 0.0], [-0.041, -4.437, 34.713]], "species": ["P", "Ca", "Ca", "P", "P", "Ca", "Ca", "In", "Ca", "P", "P", "In", "In", "In", "In", "P", "P", "In", "In", "P", "P", "In", "In", "P", "P", "In", "In", "P", "P", "In", "In", "P", "P", "In", "In", "P", "P", "In", "In", "P", "P", "In", "In", "P", "P", "In", "In", "P", "P", "Ca", "Ca", "P", "P", "Ca", "Ca", "Ca", "Ca", "P", "P", "Ca", "Ca", "Ca", "Ca"], "cartesian_positions_angstrom": [[2.104, 6.125, -16.215], [0.105, 0.15, -14.328], [-0.069, 6.051, -14.328], [-2.066, 7.988, -13.812], [-2.071, 4.137, -13.494], [-0.141, 9.066, -12.014], [0.178, 3.174, -12.017], [2.133, 6.44, -11.536], [-2.082, 5.933, -11.075], [-0.03, 4.52, -9.513], [0.033, 10.429, -9.518], [-2.081, 8.759, -9.486], [2.099, 8.656, -9.462], [0.026, 11.792, -7.339], [-0.022, 5.886, -7.339], [-2.085, 7.411, -7.28], [2.088, 7.352, -7.271], [-2.087, 8.855, -5.218], [-2.087, 2.952, -5.218], [0.0, 10.331, -5.218], [0.0, 4.428, -5.218], [-4.174, 5.904, -3.131], [0.0, 5.904, -3.131], [-2.087, 7.38, -3.131], [2.087, 7.38, -3.131], [-2.087, 8.855, -1.044], [-2.087, 2.952, -1.044], [0.0, 10.331, -1.044], [0.0, 4.428, -1.044], [-4.174, 5.904, 1.044], [0.0, 5.904, 1.044], [-2.087, 7.38, 1.044], [2.087, 7.38, 1.044], [-2.087, 8.855, 3.131], [-2.087, 2.952, 3.131], [0.0, 10.331, 3.131], [0.0, 4.428, 3.131], [-4.174, 5.904, 5.218], [0.0, 5.904, 5.218], [-2.087, 7.38, 5.218], [2.087, 7.38, 5.218], [-2.112, 8.865, 7.308], [-2.111, 2.956, 7.311], [-0.02, 4.562, 7.475], [-0.02, 10.465, 7.474], [-0.012, 1.046, 8.546], [0.005, 6.948, 8.548], [2.088, 7.656, 9.889], [-2.086, 7.662, 9.852], [-2.104, 4.669, 10.293], [2.071, 4.658, 10.293], [-0.013, 4.706, 12.097], [-0.024, 10.609, 12.098], [-0.044, 1.753, 12.408], [0.001, 7.656, 12.408], [-2.107, 4.692, 13.946], [2.067, 4.714, 13.974], [-2.111, 7.643, 14.365], [2.064, 7.672, 14.576], [-0.154, 7.631, 16.257], [0.105, 1.719, 16.258], [-2.114, 4.817, 18.455], [2.061, 4.451, 18.676]]}}, {"contact_face": "(110)", "contact_strains_percent": [6.0, 6.0], "area_angstrom2": 73.9, "formula": "Ca22In40P43", "electron_barrier_eV": 0.36, "hole_barrier_eV": 0.98, "interface_energy_J_per_m2": -2.97, "rough_electron_barriers_at_the_semiconductors_upper_and_lower_faces_from_the_field_in_its_middle_eV": [0.49, 0.22], "k_mesh": [4, 4, 1], "largest_force_eV_per_angstrom": 0.116, "relaxation_settled": true, "thickest_mixed_layer_angstrom": 6.5, "contact_atoms": 22, "contact_atoms_over_3.6_angstrom_from_the_semiconductors": 0, "structure_from_the_learned_potential": {"lattice_angstrom": [[4.174, 5.904, 0.0], [-8.349, 5.904, 0.0], [4.975, 0.413, 39.161]], "species": ["P", "P", "Ca", "P", "P", "Ca", "Ca", "In", "In", "P", "Ca", "In", "In", "P", "P", "In", "Ca", "Ca", "P", "P", "P", "In", "In", "In", "P", "In", "In", "In", "P", "P", "In", "In", "In", "P", "P", "P", "In", "In", "In", "P", "P", "P", "In", "In", "In", "P", "P", "P", "In", "In", "In", "P", "P", "P", "In", "In", "In", "P", "P", "P", "In", "In", "In", "P", "P", "P", "P", "P", "In", "In", "In", "P", "In", "P", "In", "P", "P", "In", "In", "In", "Ca", "In", "In", "In", "P", "Ca", "Ca", "Ca", "Ca", "Ca", "P", "P", "P", "Ca", "Ca", "Ca", "Ca", "P", "P", "Ca", "Ca", "Ca", "Ca", "Ca", "Ca"], "cartesian_positions_angstrom": [[4.021, 6.146, -17.373], [-2.976, 7.834, -17.167], [-3.861, 9.996, -15.558], [1.739, 3.146, -15.397], [0.63, 6.976, -14.859], [-0.849, 2.009, -15.057], [-2.156, 6.986, -14.443], [-4.772, 4.608, -14.514], [-5.52, 7.356, -13.777], [-2.242, 4.351, -13.483], [0.838, 4.652, -13.119], [0.904, 8.157, -12.383], [-4.066, 9.493, -12.445], [-1.679, 8.408, -11.804], [1.223, 2.047, -11.774], [-0.911, 0.493, -11.464], [-5.958, 5.439, -11.223], [-2.131, 5.749, -10.939], [-0.029, 4.54, -9.559], [-4.124, 10.403, -9.514], [-4.062, 4.51, -9.311], [2.024, 3.04, -9.479], [-1.999, 2.774, -9.462], [-1.944, 8.875, -9.243], [-6.275, 7.419, -7.388], [-4.178, 11.794, -7.309], [0.021, 5.82, -7.349], [-4.195, 5.938, -7.243], [-2.059, 7.336, -7.273], [2.078, 7.341, -7.3], [-2.087, 8.855, -5.218], [-6.262, 8.855, -5.218], [-2.087, 2.952, -5.218], [-4.174, 4.428, -5.218], [-4.174, 10.331, -5.218], [0.0, 4.428, -5.218], [-4.174, 5.904, -3.131], [-4.174, 11.807, -3.131], [0.0, 5.904, -3.131], [-2.087, 7.38, -3.131], [-6.262, 7.38, -3.131], [2.087, 7.38, -3.131], [-2.087, 8.855, -1.044], [-6.262, 8.855, -1.044], [-2.087, 2.952, -1.044], [-4.174, 4.428, -1.044], [-4.174, 10.331, -1.044], [0.0, 4.428, -1.044], [-4.174, 5.904, 1.044], [-8.349, 5.904, 1.044], [0.0, 5.904, 1.044], [-2.087, 7.38, 1.044], [-6.262, 7.38, 1.044], [2.087, 7.38, 1.044], [-2.087, 8.855, 3.131], [-6.262, 8.855, 3.131], [-2.087, 2.952, 3.131], [-4.174, 4.428, 3.131], [-4.174, 10.331, 3.131], [0.0, 4.428, 3.131], [-4.174, 5.904, 5.218], [-8.349, 5.904, 5.218], [0.0, 5.904, 5.218], [-2.087, 7.38, 5.218], [-6.262, 7.38, 5.218], [2.087, 7.38, 5.218], [-4.163, 4.384, 7.252], [-0.001, 4.461, 7.285], [-2.11, 8.824, 7.32], [-6.277, 8.841, 7.32], [-2.038, 2.935, 7.333], [-4.18, 10.316, 7.353], [-4.157, 5.727, 9.377], [-2.077, 7.469, 9.541], [0.033, 5.871, 9.458], [2.117, 7.378, 9.418], [-6.349, 7.397, 9.465], [-4.218, 11.611, 9.604], [0.941, 3.588, 10.915], [-1.681, 9.691, 11.094], [-4.376, 8.158, 11.428], [-3.203, 4.469, 12.067], [-1.494, 2.104, 11.884], [3.116, 5.108, 12.488], [-3.612, 6.497, 13.601], [-6.309, 5.555, 13.86], [-0.917, 7.448, 13.722], [0.605, 3.501, 13.981], [-4.319, 8.589, 15.575], [-2.877, 4.55, 15.708], [-7.01, 7.452, 15.778], [-1.49, 9.428, 15.683], [-0.116, 5.559, 15.654], [2.717, 6.47, 15.91], [-0.557, 7.592, 17.507], [-6.58, 5.37, 17.593], [0.605, 3.564, 17.597], [-2.142, 2.677, 17.843], [-5.009, 10.344, 17.912], [-4.306, 8.435, 19.834], [2.635, 6.558, 19.754], [-2.76, 4.378, 20.006], [0.493, 3.154, 22.136], [-0.781, 7.401, 22.049], [-6.202, 5.718, 22.141]]}, "structure_relaxed_in_r2scan": {"lattice_angstrom": [[4.174, 5.904, 0.0], [-8.349, 5.904, 0.0], [4.977, 0.374, 39.211]], "species": ["P", "P", "Ca", "P", "P", "Ca", "Ca", "In", "In", "P", "Ca", "In", "In", "P", "P", "In", "Ca", "Ca", "P", "P", "P", "In", "In", "In", "P", "In", "In", "In", "P", "P", "In", "In", "In", "P", "P", "P", "In", "In", "In", "P", "P", "P", "In", "In", "In", "P", "P", "P", "In", "In", "In", "P", "P", "P", "In", "In", "In", "P", "P", "P", "In", "In", "In", "P", "P", "P", "P", "P", "In", "In", "In", "P", "In", "P", "In", "P", "P", "In", "In", "In", "Ca", "In", "In", "In", "P", "Ca", "Ca", "Ca", "Ca", "Ca", "P", "P", "P", "Ca", "Ca", "Ca", "Ca", "P", "P", "Ca", "Ca", "Ca", "Ca", "Ca", "Ca"], "cartesian_positions_angstrom": [[3.957, 6.156, -17.445], [-3.006, 7.829, -17.306], [-4.001, 9.927, -15.745], [1.662, 3.099, -15.44], [0.558, 6.955, -14.871], [-0.908, 1.917, -15.037], [-2.234, 6.842, -14.584], [-4.988, 4.838, -14.431], [-5.349, 7.656, -13.628], [-2.309, 4.223, -13.622], [0.75, 4.627, -13.182], [0.974, 8.11, -12.276], [-3.205, 9.556, -12.927], [-1.564, 8.065, -11.65], [1.21, 2.073, -11.75], [-0.717, 0.149, -11.771], [-5.951, 5.58, -11.016], [-2.195, 5.472, -11.052], [-0.063, 4.541, -9.534], [-4.164, 10.432, -9.526], [-4.102, 4.475, -9.264], [2.001, 3.077, -9.482], [-2.049, 2.75, -9.461], [-2.005, 8.853, -9.25], [-6.287, 7.436, -7.384], [-4.179, 11.788, -7.33], [-0.011, 5.826, -7.356], [-4.206, 5.952, -7.24], [-2.082, 7.353, -7.252], [2.073, 7.326, -7.291], [-2.087, 8.855, -5.218], [-6.262, 8.855, -5.218], [-2.087, 2.952, -5.218], [-4.174, 4.428, -5.218], [-4.174, 10.331, -5.218], [0.0, 4.428, -5.218], [-4.174, 5.904, -3.131], [-4.174, 11.807, -3.131], [0.0, 5.904, -3.131], [-2.087, 7.38, -3.131], [-6.262, 7.38, -3.131], [2.087, 7.38, -3.131], [-2.087, 8.855, -1.044], [-6.262, 8.855, -1.044], [-2.087, 2.952, -1.044], [-4.174, 4.428, -1.044], [-4.174, 10.331, -1.044], [0.0, 4.428, -1.044], [-4.174, 5.904, 1.044], [-8.349, 5.904, 1.044], [0.0, 5.904, 1.044], [-2.087, 7.38, 1.044], [-6.262, 7.38, 1.044], [2.087, 7.38, 1.044], [-2.087, 8.855, 3.131], [-6.262, 8.855, 3.131], [-2.087, 2.952, 3.131], [-4.174, 4.428, 3.131], [-4.174, 10.331, 3.131], [0.0, 4.428, 3.131], [-4.174, 5.904, 5.218], [-8.349, 5.904, 5.218], [0.0, 5.904, 5.218], [-2.087, 7.38, 5.218], [-6.262, 7.38, 5.218], [2.087, 7.38, 5.218], [-4.161, 4.395, 7.264], [-0.004, 4.462, 7.273], [-2.111, 8.834, 7.305], [-6.276, 8.852, 7.314], [-2.034, 2.928, 7.34], [-4.174, 10.332, 7.353], [-4.169, 5.762, 9.39], [-2.066, 7.454, 9.496], [0.038, 5.821, 9.476], [2.12, 7.338, 9.406], [-6.337, 7.44, 9.477], [-4.182, 11.621, 9.628], [0.949, 3.603, 10.983], [-1.6, 9.554, 11.103], [-4.391, 8.187, 11.456], [-3.202, 4.516, 12.08], [-1.511, 2.102, 11.852], [3.108, 5.122, 12.6], [-3.623, 6.521, 13.61], [-6.304, 5.522, 13.866], [-0.928, 7.449, 13.775], [0.574, 3.478, 14.014], [-4.322, 8.59, 15.618], [-2.897, 4.606, 15.772], [-7.008, 7.429, 15.776], [-1.493, 9.43, 15.717], [-0.096, 5.553, 15.656], [2.719, 6.443, 15.932], [-0.549, 7.576, 17.511], [-6.592, 5.362, 17.6], [0.6, 3.557, 17.594], [-2.136, 2.682, 17.794], [-5.013, 10.327, 17.991], [-4.307, 8.276, 19.74], [2.628, 6.6, 19.707], [-2.717, 4.383, 19.957], [0.426, 3.232, 22.317], [-0.794, 7.29, 22.12], [-6.25, 5.703, 22.195]]}}], "notes_on_the_results": {"notes": ["in cells 1 and 2 the two interfaces together are rich in the semiconductor's anions, as the search could choose among a face's endings and add atoms; a real contact with fewer to draw on could have another barrier", "in cells 1 and 2 none of the contact's atoms is clear of the semiconductor's, so the Fermi level is the reacted layer's, which needn't be a metal", "the chemical potentials given are in the middle of the range that the two crystals allow; the search could add or remove atoms at those, as if from a reservoir, and the interface energy includes what that gained; had the two crystals been their only source, with pure elements left over, the same cells would give about −2.9 J/m², or less if those elements reacted in turn", "at electron barriers under 0.09 eV the Fermi level is inside r²SCAN's own conduction band, whose electrons may hold the barrier up", "in all of its cells the two crystals have mixed, so the interface isn't abrupt: the barrier there is that of the mixed layer found, and not of the contact's own crystal and face, and the interface energy includes the heat of that reaction, as far as this thin cell and short search let it go"]}, "run_times": ["structure search with the learned potential PET-MAD, 4 runs (63 to 141 atoms): 344 to 1,451 s each on 16 vCPUs (AMD EPYC, Intel Xeon).", "r²SCAN relaxation in our DFT code, 2 runs (63 to 105 atoms): 37 to 96 s each on 16 vCPUs (AMD EPYC).", "r²SCAN single point in our DFT code (63 atoms): 70 s on 16 vCPUs (AMD EPYC).", "r²SCAN single point in our DFT code (105 atoms): 143 s on 16 vCPUs (AMD EPYC)."]}